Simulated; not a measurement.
{"material": "amorphous SiO₂/largely crystalline HfO₂ with an oxide layer of 75% Ge and 25% Zr", "family": "dipole layers between amorphous silica and largely crystalline hafnia", "design": {"dopant": "Zr", "codopant": "Ge", "share": 75}, "added_cations_1e14_per_cm2": {"Ge": 5.44, "Zr": 1.81}, "method": "Learned potentials made this structure. NEP89 quenched the two films, and PET-MAD relaxed them, and then, with every mass set to 25 u, melted the middle of the stack at 5000 K, held it at 3200 K for 4.5 ps, cooled it to 1400 K in 9 ps and then to 100 K, and relaxed it. r²SCAN at 500 eV (PAW, Γ point, dipole correction) then relaxed it for up to 12 steps, towards 0.12 eV/Å. Atoms tagged 0 stayed where the potentials put them, and those tagged 2 moved as one body. The undoped stacks' and crystalline oxides' values were calculated beforehand in the DFT code, with the same PAW files. A threshold shift is the vacuum step of a blank, which is the same stack with a layer of HfO₂, less this stack's.", "check_against_measurements": "This method missed its check: for six elements, differences between mean shifts were 0.32 V off, where 0.25 was allowed and predicting no change gives 0.44. That supports a large change's direction, and not its size. The other quantities are unchecked. No measured shift was compared for Ge. No measured shift was compared for Zr.", "limits": "There is no silicon channel, gate metal or fixed charge, and the layer was put at the interface by hand. The potentials have no explicit long-range electrostatics. PET-MAD's energies favour large dipoles more than r²SCAN's do, so it probably exaggerates differences between layers. The slab's free faces can set its gap. The melt's height is fixed by an assumed volume for each oxide, which the added thickness mostly repeats.", "note": "This is one small glass. Its step scatters from glass to glass by 0.6 to 1.2 V, depending on the layer, so only the mean of many is a prediction. A state's shares are as the DFT code divides it among the atoms, and another division would give other shares.", "zero_of_the_shifts": "The blank only adds HfO₂ to HfO₂, which should shift nothing, yet its vacuum step lies 0.26 ± 0.05 V from that of the stack with no layer, for an unknown cause. So the zero of these shifts is unsure by about that much, and those from the blank were mostly more negative than the measured ones. This layer's mean shift is negative from the blank and positive from the stack with no layer, so the calculation doesn't show which way it moves a threshold.", "threshold_shift_of_all_cells_V": {"mean": -0.076, "standard_error": 0.07, "cells": 124, "mean_from_the_stack_with_no_layer": 0.179}, "r2SCAN": {"vacuum_step_hafnia_less_silica_eV": -1.574, "slab_gap_eV": 3.769, "highest_filled_state_shares": {"O": 0.95, "Si": 0.0, "Hf": 0.05, "Ge": 0.0, "Zr": 0.0}, "lowest_empty_state_shares": {"O": 0.49, "Si": 0.0, "Hf": 0.39, "Ge": 0.11, "Zr": 0.01}, "threshold_shift_V": -0.102, "largest_force_left_eV_per_angstrom": 0.073, "dopants": {"Ge": {"effective_coordination_number": 3.94, "oxygen_bond_angstrom": 1.757, "share_of_its_oxygens_on_Si": 0.14, "share_of_its_oxygens_on_Hf": 0.73}, "Zr": {"effective_coordination_number": 5.78, "oxygen_bond_angstrom": 2.11, "share_of_its_oxygens_on_Si": 0.25, "share_of_its_oxygens_on_Hf": 0.5}}, "Si_O_Si_bridges": 44, "oxygens_on_one_Si": 8, "O_O_bonds": 0}, "structure_from_the_learned_potentials": {"cell_angstrom": [10.5, 10.5, 29.0], "elements": "O O O O Si O O Si Si Si O O Si O O O O Si Si O O O O O Si Si O Si O O O O O Si Si Si O Si Si Si Si O O O O O O Si O O O O O O O O O O Si Si Si O O Si O O Si O O O Si O O O Hf O O Hf O O O Hf O O Hf O Hf Hf O O O O Hf Hf Hf O O O Hf Hf O O O O O O O Hf Hf Hf Hf O O Hf Hf O O O O Hf O O Hf Hf O Hf O Hf O O O Hf O O O O O O Hf O O O O O O O O O O O O Ge Zr Ge Ge O Ge O Ge O Ge O Zr O O O O O", "tags": "010010111110011101101110100110101000000001110010011010100001000001101110212112121222212221121112211222222211111112221111121121121212121222221211111111111111111111111111", "positions_angstrom": [[6.782, 2.084, 7.337], [9.947, 3.51, 16.306], [2.41, 1.189, 8.134], [6.141, 0.869, 5.097], [9.054, 6.11, 13.598], [6.708, 7.78, 6.365], [5.418, 8.791, 14.378], [10.359, 0.904, 11.311], [10.007, 5.212, 9.59], [4.884, 8.883, 12.839], [1.314, 3.86, 13.127], [4.824, 8.987, 5.218], [7.979, 6.825, 6.783], [5.453, 2.292, 11.749], [4.761, 6.254, 9.581], [9.981, 6.808, 10.117], [10.348, 5.186, 8.019], [2.424, 0.424, 9.58], [8.408, 6.846, 9.586], [9.706, 1.882, 7.739], [1.293, 0.99, 10.589], [7.11, 7.333, 10.402], [8.356, 5.182, 9.575], [5.014, 4.557, 7.534], [5.23, 0.864, 11.016], [10.426, 5.354, 6.403], [1.465, 5.712, 5.951], [0.038, 3.775, 12.174], [2.151, 9.377, 9.165], [2.702, 5.34, 8.229], [0.265, 4.197, 10.589], [10.083, 3.88, 5.847], [10.066, 2.209, 12.214], [9.359, 0.531, 8.574], [7.016, 2.098, 5.724], [4.957, 0.007, 5.825], [5.346, 5.989, 5.275], [6.513, 0.741, 8.194], [1.21, 9.049, 7.857], [5.143, 7.518, 5.885], [9.977, 2.309, 6.193], [6.068, 5.001, 11.367], [10.212, 10.015, 12.144], [1.924, 9.692, 17.872], [9.336, 6.486, 5.908], [7.905, 10.429, 8.212], [3.763, 0.612, 10.42], [2.366, 6.455, 7.102], [0.948, 1.643, 5.858], [5.545, 10.162, 12.065], [6.189, 0.957, 9.736], [7.331, 5.355, 6.973], [9.399, 4.783, 12.746], [8.602, 1.874, 5.384], [4.173, 3.727, 9.954], [1.222, 7.476, 7.647], [6.362, 3.542, 5.324], [3.753, 7.246, 6.748], [2.174, 0.802, 6.538], [5.755, 6.526, 10.85], [5.979, 4.816, 6.253], [10.334, 9.829, 8.132], [5.356, 10.391, 7.423], [4.13, 4.898, 8.85], [1.809, 9.721, 6.51], [7.433, 6.155, 13.744], [4.96, 3.797, 11.407], [3.577, 0.885, 5.717], [9.27, 0.866, 10.135], [5.107, 7.514, 11.972], [9.706, 8.99, 13.265], [8.545, 7.534, 8.103], [7.66, 5.547, 22.077], [9.341, 1.431, 20.247], [2.408, 6.666, 22.373], [3.963, 6.049, 17.436], [3.777, 4.355, 19.346], [9.41, 1.415, 22.374], [5.87, 1.746, 20.29], [7.658, 8.073, 21.884], [4.605, 6.121, 14.749], [4.158, 4.083, 23.473], [4.15, 2.826, 21.89], [5.908, 8.039, 23.836], [2.408, 1.418, 22.375], [3.729, 0.586, 16.005], [5.91, 6.665, 22.368], [4.157, 9.332, 23.471], [2.411, 5.232, 23.903], [0.936, 0.615, 15.77], [2.427, 6.89, 20.156], [0.655, 8.073, 21.887], [8.914, 10.478, 18.738], [7.443, 10.441, 15.515], [4.091, 2.405, 19.649], [5.911, 5.231, 23.897], [0.656, 2.824, 21.892], [4.665, 8.223, 18.4], [3.091, 4.201, 17.291], [5.909, 1.415, 22.373], [9.409, 2.788, 23.845], [2.406, 8.04, 23.843], [5.908, 10.479, 23.9], [2.409, 10.481, 23.901], [4.158, 0.3, 22.081], [7.658, 2.823, 21.889], [6.892, 4.011, 18.694], [0.677, 9.106, 16.43], [7.648, 2.557, 19.848], [0.564, 2.814, 19.563], [4.236, 6.394, 19.394], [3.987, 4.224, 12.579], [10.354, 1.543, 18.071], [0.658, 9.328, 23.472], [7.659, 9.328, 23.47], [9.409, 10.478, 23.901], [2.269, 1.821, 20.301], [8.649, 5.351, 17.531], [9.488, 6.712, 20.16], [7.866, 3.438, 16.868], [10.327, 9.436, 19.523], [7.659, 0.298, 22.083], [0.617, 7.711, 19.693], [7.979, 5.595, 19.414], [9.408, 8.036, 23.839], [0.091, 5.475, 16.738], [2.409, 2.224, 17.938], [7.66, 4.081, 23.47], [6.066, 9.602, 16.793], [9.407, 5.23, 23.899], [6.5, 6.882, 16.345], [0.659, 4.08, 23.476], [9.208, 3.971, 19.868], [5.907, 2.791, 23.841], [6.132, 6.339, 20.079], [0.659, 0.297, 22.082], [0.66, 5.545, 22.083], [2.407, 2.79, 23.846], [9.41, 6.664, 22.37], [4.15, 8.075, 21.887], [1.126, 4.386, 18.382], [4.157, 5.549, 22.082], [6.15, 1.428, 15.141], [2.067, 6.59, 13.32], [8.636, 1.604, 15.645], [0.462, 7.356, 17.607], [9.809, 6.139, 15.037], [6.659, 4.12, 15.53], [3.666, 3.367, 15.372], [4.841, 2.804, 17.517], [7.711, 1.654, 18.017], [5.612, 9.699, 18.508], [4.762, 7.824, 16.168], [10.27, 1.753, 16.298], [6.322, 5.757, 15.006], [4.282, 0.4, 18.723], [2.876, 0.574, 17.517], [9.44, 7.48, 12.787], [4.733, 2.056, 15.886], [7.112, 9.753, 19.339], [2.222, 8.168, 13.914], [1.88, 5.083, 15.917], [2.813, 4.836, 13.97], [0.542, 8.837, 14.294], [8.45, 9.566, 14.085], [2.609, 8.29, 15.643], [3.247, 9.16, 12.926], [9.184, 9.727, 16.835]]}, "structure_after_r2SCAN": {"cell_angstrom": [10.5, 10.5, 29.0], "elements": "O O O O Si O O Si Si Si O O Si O O O O Si Si O O O O O Si Si O Si O O O O O Si Si Si O Si Si Si Si O O O O O O Si O O O O O O O O O O Si Si Si O O Si O O Si O O O Si O O O Hf O O Hf O O O Hf O O Hf O Hf Hf O O O O Hf Hf Hf O O O Hf Hf O O O O O O O Hf Hf Hf Hf O O Hf Hf O O O O Hf O O Hf Hf O Hf O Hf O O O Hf O O O O O O Hf O O O O O O O O O O O O Ge Zr Ge Ge O Ge O Ge O Ge O Zr O O O O O", "tags": "010010111110011101101110100110101000000001110010011010100001000001101110212112121222212221121112211222222211111112221111121121121212121222221211111111111111111111111111", "positions_angstrom": [[6.782, 2.084, 7.337], [9.846, 3.6, 16.216], [2.41, 1.189, 8.134], [6.141, 0.869, 5.097], [8.942, 6.198, 13.536], [6.708, 7.78, 6.365], [5.35, 8.851, 14.35], [10.338, 0.97, 11.293], [9.98, 5.229, 9.58], [4.835, 8.928, 12.806], [1.185, 3.958, 13.163], [4.824, 8.987, 5.218], [7.979, 6.825, 6.783], [5.424, 2.317, 11.757], [4.749, 6.257, 9.579], [9.944, 6.814, 10.12], [10.348, 5.186, 8.019], [2.407, 0.442, 9.584], [8.377, 6.85, 9.582], [9.706, 1.882, 7.739], [1.278, 1.041, 10.583], [7.084, 7.335, 10.407], [8.328, 5.188, 9.556], [5.014, 4.557, 7.534], [5.215, 0.897, 11.002], [10.426, 5.354, 6.403], [1.465, 5.712, 5.951], [-0.057, 3.841, 12.172], [2.134, 9.39, 9.18], [2.702, 5.34, 8.229], [0.227, 4.228, 10.595], [10.083, 3.88, 5.847], [10.013, 2.264, 12.201], [9.359, 0.531, 8.574], [7.016, 2.098, 5.724], [4.957, 0.007, 5.825], [5.346, 5.989, 5.275], [6.513, 0.741, 8.194], [1.21, 9.049, 7.857], [5.143, 7.518, 5.885], [9.977, 2.309, 6.193], [6.009, 5.029, 11.412], [10.188, 10.077, 12.108], [1.797, 9.779, 17.805], [9.336, 6.486, 5.908], [7.905, 10.429, 8.212], [3.746, 0.639, 10.421], [2.366, 6.455, 7.102], [0.948, 1.643, 5.858], [5.533, 10.186, 12.039], [6.177, 0.992, 9.729], [7.331, 5.355, 6.973], [9.283, 4.856, 12.7], [8.602, 1.874, 5.384], [4.162, 3.731, 9.953], [1.222, 7.476, 7.647], [6.362, 3.542, 5.324], [3.753, 7.246, 6.748], [2.174, 0.802, 6.538], [5.719, 6.546, 10.86], [5.979, 4.816, 6.253], [10.334, 9.829, 8.132], [5.356, 10.391, 7.423], [4.13, 4.898, 8.85], [1.809, 9.721, 6.51], [7.323, 6.255, 13.698], [4.91, 3.814, 11.42], [3.577, 0.885, 5.717], [9.255, 0.908, 10.119], [5.052, 7.55, 11.954], [9.625, 9.067, 13.208], [8.545, 7.534, 8.103], [7.603, 5.559, 22.02], [9.281, 1.478, 20.187], [2.351, 6.678, 22.317], [3.853, 6.141, 17.402], [3.682, 4.432, 19.3], [9.353, 1.426, 22.318], [5.798, 1.803, 20.238], [7.601, 8.085, 21.828], [4.496, 6.193, 14.707], [4.101, 4.094, 23.417], [4.093, 2.838, 21.834], [5.852, 8.05, 23.78], [2.351, 1.429, 22.318], [3.609, 0.67, 15.976], [5.854, 6.676, 22.312], [4.101, 9.343, 23.415], [2.354, 5.244, 23.847], [0.796, 0.68, 15.675], [2.346, 6.94, 20.104], [0.598, 8.084, 21.831], [8.836, 10.536, 18.675], [7.337, 10.522, 15.448], [4.025, 2.486, 19.609], [5.855, 5.242, 23.84], [0.6, 2.835, 21.836], [4.586, 8.306, 18.367], [2.98, 4.292, 17.253], [5.853, 1.427, 22.317], [9.352, 2.799, 23.788], [2.349, 8.051, 23.786], [5.852, 10.491, 23.843], [2.353, 10.493, 23.844], [4.101, 0.312, 22.025], [7.601, 2.834, 21.833], [6.805, 4.07, 18.666], [0.572, 9.183, 16.352], [7.576, 2.61, 19.791], [0.489, 2.855, 19.492], [4.157, 6.464, 19.356], [3.883, 4.231, 12.554], [10.247, 1.621, 17.986], [0.602, 9.34, 23.415], [7.602, 9.339, 23.414], [9.353, 10.489, 23.845], [2.208, 1.867, 20.245], [8.551, 5.408, 17.47], [9.434, 6.741, 20.103], [7.764, 3.507, 16.813], [10.22, 9.479, 19.486], [7.603, 0.31, 22.026], [0.539, 7.764, 19.631], [7.905, 5.654, 19.353], [9.351, 8.048, 23.783], [-0.007, 5.563, 16.667], [2.284, 2.301, 17.893], [7.604, 4.093, 23.413], [5.966, 9.695, 16.746], [9.351, 5.242, 23.842], [6.387, 6.957, 16.306], [0.603, 4.091, 23.42], [9.139, 4.022, 19.794], [5.851, 2.802, 23.785], [6.051, 6.378, 20.041], [0.603, 0.308, 22.025], [0.604, 5.557, 22.026], [2.351, 2.802, 23.79], [9.354, 6.676, 22.313], [4.093, 8.087, 21.831], [1.018, 4.46, 18.31], [4.101, 5.561, 22.026], [6.028, 1.509, 15.1], [1.975, 6.671, 13.244], [8.511, 1.695, 15.602], [0.355, 7.44, 17.54], [9.698, 6.235, 14.973], [6.554, 4.214, 15.49], [3.538, 3.446, 15.338], [4.733, 2.887, 17.47], [7.621, 1.71, 17.97], [5.526, 9.792, 18.459], [4.657, 7.905, 16.15], [10.165, 1.845, 16.213], [6.212, 5.843, 14.956], [4.181, 0.473, 18.688], [2.775, 0.654, 17.494], [9.316, 7.568, 12.724], [4.612, 2.14, 15.842], [7.031, 9.832, 19.282], [2.148, 8.243, 13.846], [1.791, 5.202, 15.869], [2.72, 4.924, 13.93], [0.46, 8.882, 14.231], [8.388, 9.68, 14.025], [2.526, 8.361, 15.578], [3.198, 9.219, 12.871], [9.073, 9.792, 16.776]]}, "run_times": ["melt and quench of 2 cells with the learned potential PET-MAD, 64 runs (168 atoms): 2,061 to 5,232 s each on 4 vCPUs (AMD EPYC, Intel Xeon).", "r²SCAN relaxation, 128 runs (168 atoms): 105 to 713 s each on 16 vCPUs (AMD EPYC, Intel Xeon).", "HSE06 single point, 3 runs (168 atoms): 410 to 518 s each on 16 vCPUs (AMD EPYC)."]}